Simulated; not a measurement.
{"formula": "CdIn2GeAs4", "space_group": "I-42m", "property": "second-order optical susceptibility", "method": {"name": "r²SCAN perturbation theory to third order, for the electrons at low frequency with the ions held, on the structure from r²SCAN+rVV10", "program": "The DFT code, with our own scripts for the figures over directions", "known_error": "The error of these figures isn't known, since our tests against measurement counted no such run."}, "notes": ["The response has local fields but no excitons, and keeps r²SCAN's own gap, which is about 0.2 eV on its k-mesh, though a mesh can miss the band edges.", "A direction in square brackets is a lattice vector's."], "caution": "Some of these results are doubtful; see the notes after them.", "structure": {"cell": {"a": 6.022, "c": 11.698}, "sites": [["Cd", "2a", 0, 0, 0], ["In", "4d", 0, 0.5, 0.25], ["Ge", "2b", 0, 0, 0.5], ["As", "8i", 0.235, 0.235, 0.3812]], "relaxed_in": "r²SCAN+rVV10", "starting_structure": "a calculated one from the Alexandria database"}, "values": {"powder_d_pm_per_V": null, "largest_d_with_pump_and_harmonic_polarised_alike_pm_per_V": null}, "ground_state": {"method": "r²SCAN+rVV10", "program": "dft", "energy_above_hull_meV_per_atom": 6, "magnetic_order": "none"}, "notes_on_the_results": {"notes": ["This run failed a check, so its figures are only in these notes, as calculated, and aren't given as values. In r²SCAN+rVV10 the gap is only 0.14 eV, which is too small for us to rely on a response of third order. In r²SCAN+rVV10 the least direct gap is only 0.14 eV, which is too small for us to rely on a response of third order.", "d = χ⁽²⁾/2 in pm/V, with x, y and z along a, b and c: d₁₄ = −282, and symmetry gives the rest.", "Kurtz and Perry's root mean square over orientations, as for a powder, is 239 pm/V. With the pump and its harmonic polarised alike, d reaches 326 pm/V, along [221].", "The electrons' refractive index at low frequency is 3.734 for light polarised across c and 3.862 along it. Miller's ratio, the powder's d over the cube of the mean susceptibility of 13.3, is 0.102 pm/V.", "The k-points, the basis and the real-space grids leave an error of up to about 22% of the largest entry of χ⁽²⁾. That is the program's own bound, whose part from the k-points was 2 to 25 times the true error in our tests.", "The remaining notes are on the crystal's structure and ground state.", "In r²SCAN+rVV10, a gap as narrow as this crystal's is often half the real one, or less."]}, "run_times": {"this_property": ["r²SCAN DFPT Raman tensors and χ⁽²⁾ with their ground state, 2 runs (8 atoms, 2,016-point non-uniform k-mesh for the field's response in a reduced basis): 64 min (4×4×4 k-mesh) and 78 min (5×5×5 k-mesh) on 32 vCPUs."]}}